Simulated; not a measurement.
{"series": "interstitial O in a stack of ZrO₂/SiO₂ on Si(001), by its depth at interface 3, the second interface of SiO₂ with ZrO₂", "what_changes": "its depth, and with it the local bonds and strain, and the potential of any built-in field, which in a glass is an accident of this small cell", "about": "These values are gathered from the members' own records, and the series may have further members that aren't given here. A pair of members is compared in the methods that have both. The methods disagree on it if two put it in opposite orders, each by more than any stated margin, and it's otherwise too close to tell if one is within that margin. Signs are counted likewise. A percentage is null where the mean size is within the margin. Agreement between methods doesn't show that they're right.", "quantities": [{"quantity": "the formation energy of charge −2, in eV, with atoms exchanged with their elements and the Fermi level at the valence edge of Si", "methods_and_checks": ["Plane-wave PAW DFT, with waves that fade out about a cutoff of 510 eV and end at 561, the one k-point (¼, ¼, ¼) and 0.01 eV of Gaussian smearing. The meta-GGA r²SCAN and the screened hybrid HSE06 each relaxed all the atoms, at a fixed lattice. Each cell is a periodic stack of 200 to 350 atoms or so, and a charge's images are corrected for in a model of layered dielectrics. Each charge has the lowest form that a search found near that site with the charge kept at the defect. Where a level lies outside the stack's gap, one of its charges is only metastable, and may lie several eV over a form that gives its carrier to the bands. A layer's band edges are calculated apart, in the same functional on a k-mesh, and lined up by the potential at its inner atoms. They are the bulk material's, and lack a thin layer's confinement, though a monolayer's are those of the lone sheet. A crystal's have r²SCAN's shift from spin–orbit coupling, which nothing else has, and a glass's lie in the tails of its bands. Against 10 measured levels of dangling bonds at Si and SiC under SiO₂, HSE06 was 0.58 eV off on average (28% of the gap). That failed our check, as it did no better between like cases than predicting no change. On Si its +1/0 levels were on average 0.31 eV too low (28%), and its 0/−1 levels 0.13 eV too high (12%). On SiC those of a C adatom over a second-layer C, which may not be the measured centre, were 2.01 eV too high (62%). Against 46 measured levels of main-group defects in bulk crystals, placed in the middle of such stacks' channels, HSE06 gave a value for 43, and was 0.13 eV off on average (7% of the gap). That missed our marks, but beat predicting no change between like cases. Against 24 measured levels of transition metals placed likewise, HSE06 was 0.18 eV off on average (13% of the gap). That passed our check. Against 9 measured levels in insulators, which are less surely assigned, HSE06 gave a value for 7, and was 0.54 eV off on average (8% of the insulator's calculated gap), mostly too low. That missed our marks, but beat predicting no change between like cases. Against 36 measured valence offsets at insulators, HSE06 was 0.73 eV off on average (36% of their size), mostly too low. That missed our marks, but beat predicting no change between like cases. HSE06's isotropic hyperfine couplings were a median of 22% from 9 measured ones. That missed our marks, but beat predicting no change between like cases."], "members": [{"member": "4.7 Å into the amorphous ZrO₂ from interface 3, the second interface of SiO₂ with ZrO₂ (started beside O159)", "note": "In HSE06's charge −2 the stack has rebonded well beyond the defect, and an atom over 5 Å away has moved by over 1 Å. Its energy and levels include that rearrangement. In HSE06's charge −2 the added atom has displaced one of the stack's own, which leaves O137 as the interstitial. A cell of twice the area moves HSE06's energy of charge −2 by +0.27 eV, so the values aren't converged to better than that.", "HSE06": -2.63, "HISS": -2.47, "r²SCAN": -3.23}, {"member": "3.2 Å into the amorphous ZrO₂ from interface 3, the second interface of SiO₂ with ZrO₂ (started beside O193)"}, {"member": "3.2 Å into the amorphous ZrO₂ from interface 3, the second interface of SiO₂ with ZrO₂ (started beside O226)", "note": "A cell of twice the area moves HSE06's energy of charge −2 by -0.60 eV, so the values aren't converged to better than that. In a cell of twice the area, charge −2 relaxed to other bonds, which is part of its change there."}, {"member": "3.2 Å into the amorphous ZrO₂ from interface 3, the second interface of SiO₂ with ZrO₂ (started beside O184)", "note": "A cell of twice the area moves HSE06's energy of charge −2 by -0.59 eV, so the values aren't converged to better than that. In a cell of twice the area, charge −2 relaxed to other bonds, which is part of its change there."}, {"member": "2.2 Å into the amorphous SiO₂ from interface 3, the second interface of SiO₂ with ZrO₂ (started beside O223)", "note": "In HSE06's charge 0 and −1 the added atom has pushed one of the stack's own over 2 Å away. The place given is the added atom's, and the trap may lie several Å from it. A cell of twice the area moves HSE06's energy of charge −1 by -0.16 eV, so the values aren't converged to better than that. In a cell of twice the area, charge −1 and −2 relaxed to other bonds, which is part of its change there.", "HSE06": -0.59, "HISS": -0.31, "r²SCAN": -1.36}, {"member": "2.5 Å into the amorphous SiO₂ from interface 3, the second interface of SiO₂ with ZrO₂ (started beside O235)", "note": "In HSE06's charge −1 and −2 the added atom has displaced one of the stack's own, which leaves O145 as the interstitial. A cell of twice the area moves HSE06's energy of charge −1 by -0.16 eV, so the values aren't converged to better than that. In a cell of twice the area, charge −1 and −2 relaxed to other bonds, which is part of its change there.", "HSE06": -0.65, "HISS": -0.37, "r²SCAN": -1.42}, {"member": "2.5 Å into the amorphous SiO₂ from interface 3, the second interface of SiO₂ with ZrO₂ (started beside O145)", "note": "A cell of twice the area moves HSE06's energy of charge −1 by -0.17 eV, so the values aren't converged to better than that. In a cell of twice the area, charge −1 and −2 relaxed to other bonds, which is part of its change there.", "HSE06": -0.58, "HISS": -0.3, "r²SCAN": -1.35}]}, {"quantity": "the formation energy of charge 0, in eV, with atoms exchanged with their elements", "methods_and_checks": ["Plane-wave PAW DFT, with waves that fade out about a cutoff of 510 eV and end at 561, the one k-point (¼, ¼, ¼) and 0.01 eV of Gaussian smearing. The meta-GGA r²SCAN and the screened hybrid HSE06 each relaxed all the atoms, at a fixed lattice. Each cell is a periodic stack of 200 to 350 atoms or so, and a charge's images are corrected for in a model of layered dielectrics. Each charge has the lowest form that a search found near that site with the charge kept at the defect. Where a level lies outside the stack's gap, one of its charges is only metastable, and may lie several eV over a form that gives its carrier to the bands. A layer's band edges are calculated apart, in the same functional on a k-mesh, and lined up by the potential at its inner atoms. They are the bulk material's, and lack a thin layer's confinement, though a monolayer's are those of the lone sheet. A crystal's have r²SCAN's shift from spin–orbit coupling, which nothing else has, and a glass's lie in the tails of its bands. Against 10 measured levels of dangling bonds at Si and SiC under SiO₂, HSE06 was 0.58 eV off on average (28% of the gap). That failed our check, as it did no better between like cases than predicting no change. On Si its +1/0 levels were on average 0.31 eV too low (28%), and its 0/−1 levels 0.13 eV too high (12%). On SiC those of a C adatom over a second-layer C, which may not be the measured centre, were 2.01 eV too high (62%). Against 46 measured levels of main-group defects in bulk crystals, placed in the middle of such stacks' channels, HSE06 gave a value for 43, and was 0.13 eV off on average (7% of the gap). That missed our marks, but beat predicting no change between like cases. Against 24 measured levels of transition metals placed likewise, HSE06 was 0.18 eV off on average (13% of the gap). That passed our check. Against 9 measured levels in insulators, which are less surely assigned, HSE06 gave a value for 7, and was 0.54 eV off on average (8% of the insulator's calculated gap), mostly too low. That missed our marks, but beat predicting no change between like cases. Against 36 measured valence offsets at insulators, HSE06 was 0.73 eV off on average (36% of their size), mostly too low. That missed our marks, but beat predicting no change between like cases. HSE06's isotropic hyperfine couplings were a median of 22% from 9 measured ones. That missed our marks, but beat predicting no change between like cases."], "members": [{"member": "0.2 Å into the amorphous SiO₂ from interface 3, the second interface of SiO₂ with ZrO₂ (started beside O235)", "note": "In HSE06's charge −1 and −2 the added atom has displaced one of the stack's own, which leaves O145 as the interstitial. A cell of twice the area moves HSE06's energy of charge −1 by -0.16 eV, so the values aren't converged to better than that. In a cell of twice the area, charge −1 and −2 relaxed to other bonds, which is part of its change there.", "HSE06": 0.95, "HISS": 0.92, "r²SCAN": 0.86}, {"member": "1.5 Å into the amorphous SiO₂ from interface 3, the second interface of SiO₂ with ZrO₂ (started beside O145)", "note": "A cell of twice the area moves HSE06's energy of charge −1 by -0.17 eV, so the values aren't converged to better than that. In a cell of twice the area, charge −1 and −2 relaxed to other bonds, which is part of its change there.", "HSE06": 0.95, "HISS": 0.92, "r²SCAN": 0.86}, {"member": "2.3 Å into the amorphous SiO₂ from interface 3, the second interface of SiO₂ with ZrO₂ (started beside O186)", "HSE06": 0.56, "HISS": 0.49, "r²SCAN": 0.54}, {"member": "2.4 Å into the amorphous SiO₂ from interface 3, the second interface of SiO₂ with ZrO₂ (started beside O223)", "note": "In HSE06's charge 0 and −1 the added atom has pushed one of the stack's own over 2 Å away. The place given is the added atom's, and the trap may lie several Å from it. A cell of twice the area moves HSE06's energy of charge −1 by -0.16 eV, so the values aren't converged to better than that. In a cell of twice the area, charge −1 and −2 relaxed to other bonds, which is part of its change there.", "HSE06": 0.95, "HISS": 0.92, "r²SCAN": 0.86}], "agreement": {"margin": 0.05, "all methods": {"on_each_member's_sign": {"agree": 4, "disagree": 0}, "on_each_pair's_order": {"agree": 3, "disagree": 0, "too_close_to_tell": 3}}, "HISS against HSE06": {"on_each_member's_sign": {"agree": 4, "disagree": 0}, "on_each_pair's_order": {"agree": 3, "disagree": 0, "too_close_to_tell": 3}, "mean_difference": -0.04, "mean_absolute_difference_as_percent_of_the_mean_size": 4.7, "mean_absolute_difference_in_changes_between_members_as_percent_of_their_mean_size": 10.3}, "r²SCAN against HSE06": {"on_each_member's_sign": {"agree": 4, "disagree": 0}, "on_each_pair's_order": {"agree": 3, "disagree": 0, "too_close_to_tell": 3}, "mean_difference": -0.0725, "mean_absolute_difference_as_percent_of_the_mean_size": 8.5, "mean_absolute_difference_in_changes_between_members_as_percent_of_their_mean_size": 17.9}}}, {"quantity": "the level 0/−1, in eV over the valence edge of Si", "methods_and_checks": ["Plane-wave PAW DFT, with waves that fade out about a cutoff of 510 eV and end at 561, the one k-point (¼, ¼, ¼) and 0.01 eV of Gaussian smearing. The meta-GGA r²SCAN and the screened hybrid HSE06 each relaxed all the atoms, at a fixed lattice. Each cell is a periodic stack of 200 to 350 atoms or so, and a charge's images are corrected for in a model of layered dielectrics. Each charge has the lowest form that a search found near that site with the charge kept at the defect. Where a level lies outside the stack's gap, one of its charges is only metastable, and may lie several eV over a form that gives its carrier to the bands. A layer's band edges are calculated apart, in the same functional on a k-mesh, and lined up by the potential at its inner atoms. They are the bulk material's, and lack a thin layer's confinement, though a monolayer's are those of the lone sheet. A crystal's have r²SCAN's shift from spin–orbit coupling, which nothing else has, and a glass's lie in the tails of its bands. Against 10 measured levels of dangling bonds at Si and SiC under SiO₂, HSE06 was 0.58 eV off on average (28% of the gap). That failed our check, as it did no better between like cases than predicting no change. On Si its +1/0 levels were on average 0.31 eV too low (28%), and its 0/−1 levels 0.13 eV too high (12%). On SiC those of a C adatom over a second-layer C, which may not be the measured centre, were 2.01 eV too high (62%). Against 46 measured levels of main-group defects in bulk crystals, placed in the middle of such stacks' channels, HSE06 gave a value for 43, and was 0.13 eV off on average (7% of the gap). That missed our marks, but beat predicting no change between like cases. Against 24 measured levels of transition metals placed likewise, HSE06 was 0.18 eV off on average (13% of the gap). That passed our check. Against 9 measured levels in insulators, which are less surely assigned, HSE06 gave a value for 7, and was 0.54 eV off on average (8% of the insulator's calculated gap), mostly too low. That missed our marks, but beat predicting no change between like cases. Against 36 measured valence offsets at insulators, HSE06 was 0.73 eV off on average (36% of their size), mostly too low. That missed our marks, but beat predicting no change between like cases. HSE06's isotropic hyperfine couplings were a median of 22% from 9 measured ones. That missed our marks, but beat predicting no change between like cases."], "members": [{"member": "in charge 0, 0.2 Å into the amorphous SiO₂ from interface 3, the second interface of SiO₂ with ZrO₂; in charge −1, 1.9 Å into the amorphous SiO₂ from interface 3, the second interface of SiO₂ with ZrO₂ (started beside O235)", "note": "In HSE06 these two charges are never the lowest together. In HSE06's charge −1 and −2 the added atom has displaced one of the stack's own, which leaves O145 as the interstitial. A cell of twice the area moves HSE06's energy of charge −1 by -0.16 eV, so the values aren't converged to better than that. In a cell of twice the area, charge −1 and −2 relaxed to other bonds, which is part of its change there.", "HSE06": -0.26, "HISS": 0.03, "TASK": -1.11, "r²SCAN": -0.78}, {"member": "in charge 0, 1.5 Å into the amorphous SiO₂ from interface 3, the second interface of SiO₂ with ZrO₂; in charge −1, 1.9 Å into the amorphous SiO₂ from interface 3, the second interface of SiO₂ with ZrO₂ (started beside O145)", "note": "In HSE06 these two charges are never the lowest together. A cell of twice the area moves HSE06's energy of charge −1 by -0.17 eV, so the values aren't converged to better than that. In a cell of twice the area, charge −1 and −2 relaxed to other bonds, which is part of its change there.", "HSE06": -0.25, "HISS": 0.04, "TASK": -1.1, "r²SCAN": -0.77}, {"member": "in charge 0, 2.4 Å into the amorphous SiO₂ from interface 3, the second interface of SiO₂ with ZrO₂; in charge −1, 2.3 Å into the amorphous SiO₂ from interface 3, the second interface of SiO₂ with ZrO₂ (started beside O223)", "note": "In HSE06 these two charges are never the lowest together. In HSE06's charge 0 and −1 the added atom has pushed one of the stack's own over 2 Å away. The place given is the added atom's, and the trap may lie several Å from it. A cell of twice the area moves HSE06's energy of charge −1 by -0.16 eV, so the values aren't converged to better than that. In a cell of twice the area, charge −1 and −2 relaxed to other bonds, which is part of its change there.", "HSE06": -0.26, "HISS": 0.03, "TASK": -1.11, "r²SCAN": -0.78}], "agreement": {"margin": 0.05, "HISS against HSE06": {"on_each_member's_sign": {"agree": 0, "disagree": 0, "too_close_to_tell": 3}, "on_each_pair's_order": {"agree": 0, "disagree": 0, "too_close_to_tell": 3}, "mean_difference": 0.29, "mean_absolute_difference_as_percent_of_the_mean_size": 113.0, "mean_absolute_difference_in_changes_between_members_as_percent_of_their_mean_size": null}, "TASK against HSE06": {"on_each_member's_sign": {"agree": 3, "disagree": 0}, "on_each_pair's_order": {"agree": 0, "disagree": 0, "too_close_to_tell": 3}, "mean_difference": -0.85, "mean_absolute_difference_as_percent_of_the_mean_size": 331.2, "mean_absolute_difference_in_changes_between_members_as_percent_of_their_mean_size": null}, "r²SCAN against HSE06": {"on_each_member's_sign": {"agree": 3, "disagree": 0}, "on_each_pair's_order": {"agree": 0, "disagree": 0, "too_close_to_tell": 3}, "mean_difference": -0.52, "mean_absolute_difference_as_percent_of_the_mean_size": 202.6, "mean_absolute_difference_in_changes_between_members_as_percent_of_their_mean_size": null}}}, {"quantity": "the level 0/−2, in eV over the valence edge of Si", "methods_and_checks": ["Plane-wave PAW DFT, with waves that fade out about a cutoff of 510 eV and end at 561, the one k-point (¼, ¼, ¼) and 0.01 eV of Gaussian smearing. The meta-GGA r²SCAN and the screened hybrid HSE06 each relaxed all the atoms, at a fixed lattice. Each cell is a periodic stack of 200 to 350 atoms or so, and a charge's images are corrected for in a model of layered dielectrics. Each charge has the lowest form that a search found near that site with the charge kept at the defect. Where a level lies outside the stack's gap, one of its charges is only metastable, and may lie several eV over a form that gives its carrier to the bands. A layer's band edges are calculated apart, in the same functional on a k-mesh, and lined up by the potential at its inner atoms. They are the bulk material's, and lack a thin layer's confinement, though a monolayer's are those of the lone sheet. A crystal's have r²SCAN's shift from spin–orbit coupling, which nothing else has, and a glass's lie in the tails of its bands. Against 10 measured levels of dangling bonds at Si and SiC under SiO₂, HSE06 was 0.58 eV off on average (28% of the gap). That failed our check, as it did no better between like cases than predicting no change. On Si its +1/0 levels were on average 0.31 eV too low (28%), and its 0/−1 levels 0.13 eV too high (12%). On SiC those of a C adatom over a second-layer C, which may not be the measured centre, were 2.01 eV too high (62%). Against 46 measured levels of main-group defects in bulk crystals, placed in the middle of such stacks' channels, HSE06 gave a value for 43, and was 0.13 eV off on average (7% of the gap). That missed our marks, but beat predicting no change between like cases. Against 24 measured levels of transition metals placed likewise, HSE06 was 0.18 eV off on average (13% of the gap). That passed our check. Against 9 measured levels in insulators, which are less surely assigned, HSE06 gave a value for 7, and was 0.54 eV off on average (8% of the insulator's calculated gap), mostly too low. That missed our marks, but beat predicting no change between like cases. Against 36 measured valence offsets at insulators, HSE06 was 0.73 eV off on average (36% of their size), mostly too low. That missed our marks, but beat predicting no change between like cases. HSE06's isotropic hyperfine couplings were a median of 22% from 9 measured ones. That missed our marks, but beat predicting no change between like cases."], "members": [{"member": "in charge 0, 0.2 Å into the amorphous SiO₂ from interface 3, the second interface of SiO₂ with ZrO₂; in charge −2, 2.5 Å into the amorphous SiO₂ from interface 3, the second interface of SiO₂ with ZrO₂ (started beside O235)", "note": "In HSE06's charge −1 and −2 the added atom has displaced one of the stack's own, which leaves O145 as the interstitial. A cell of twice the area moves HSE06's energy of charge −1 by -0.16 eV, so the values aren't converged to better than that. In a cell of twice the area, charge −1 and −2 relaxed to other bonds, which is part of its change there.", "HSE06": -0.8, "HISS": -0.65, "TASK": -1.25, "r²SCAN": -1.14}, {"member": "in charge 0, 1.5 Å into the amorphous SiO₂ from interface 3, the second interface of SiO₂ with ZrO₂; in charge −2, 2.5 Å into the amorphous SiO₂ from interface 3, the second interface of SiO₂ with ZrO₂ (started beside O145)", "note": "A cell of twice the area moves HSE06's energy of charge −1 by -0.17 eV, so the values aren't converged to better than that. In a cell of twice the area, charge −1 and −2 relaxed to other bonds, which is part of its change there.", "HSE06": -0.77, "HISS": -0.61, "TASK": -1.22, "r²SCAN": -1.11}, {"member": "in charge 0, 2.4 Å into the amorphous SiO₂ from interface 3, the second interface of SiO₂ with ZrO₂; in charge −2, 2.2 Å into the amorphous SiO₂ from interface 3, the second interface of SiO₂ with ZrO₂ (started beside O223)", "note": "In HSE06's charge 0 and −1 the added atom has pushed one of the stack's own over 2 Å away. The place given is the added atom's, and the trap may lie several Å from it. A cell of twice the area moves HSE06's energy of charge −1 by -0.16 eV, so the values aren't converged to better than that. In a cell of twice the area, charge −1 and −2 relaxed to other bonds, which is part of its change there.", "HSE06": -0.77, "HISS": -0.62, "TASK": -1.22, "r²SCAN": -1.11}], "agreement": {"margin": 0.05, "HISS against HSE06": {"on_each_member's_sign": {"agree": 3, "disagree": 0}, "on_each_pair's_order": {"agree": 0, "disagree": 0, "too_close_to_tell": 3}, "mean_difference": 0.153, "mean_absolute_difference_as_percent_of_the_mean_size": 19.7, "mean_absolute_difference_in_changes_between_members_as_percent_of_their_mean_size": null}, "TASK against HSE06": {"on_each_member's_sign": {"agree": 3, "disagree": 0}, "on_each_pair's_order": {"agree": 0, "disagree": 0, "too_close_to_tell": 3}, "mean_difference": -0.45, "mean_absolute_difference_as_percent_of_the_mean_size": 57.7, "mean_absolute_difference_in_changes_between_members_as_percent_of_their_mean_size": null}, "r²SCAN against HSE06": {"on_each_member's_sign": {"agree": 3, "disagree": 0}, "on_each_pair's_order": {"agree": 0, "disagree": 0, "too_close_to_tell": 3}, "mean_difference": -0.34, "mean_absolute_difference_as_percent_of_the_mean_size": 43.6, "mean_absolute_difference_in_changes_between_members_as_percent_of_their_mean_size": null}}}, {"quantity": "the formation energy of charge −1, in eV, with atoms exchanged with their elements and the Fermi level at the valence edge of Si", "methods_and_checks": ["Plane-wave PAW DFT, with waves that fade out about a cutoff of 510 eV and end at 561, the one k-point (¼, ¼, ¼) and 0.01 eV of Gaussian smearing. The meta-GGA r²SCAN and the screened hybrid HSE06 each relaxed all the atoms, at a fixed lattice. Each cell is a periodic stack of 200 to 350 atoms or so, and a charge's images are corrected for in a model of layered dielectrics. Each charge has the lowest form that a search found near that site with the charge kept at the defect. Where a level lies outside the stack's gap, one of its charges is only metastable, and may lie several eV over a form that gives its carrier to the bands. A layer's band edges are calculated apart, in the same functional on a k-mesh, and lined up by the potential at its inner atoms. They are the bulk material's, and lack a thin layer's confinement, though a monolayer's are those of the lone sheet. A crystal's have r²SCAN's shift from spin–orbit coupling, which nothing else has, and a glass's lie in the tails of its bands. Against 10 measured levels of dangling bonds at Si and SiC under SiO₂, HSE06 was 0.58 eV off on average (28% of the gap). That failed our check, as it did no better between like cases than predicting no change. On Si its +1/0 levels were on average 0.31 eV too low (28%), and its 0/−1 levels 0.13 eV too high (12%). On SiC those of a C adatom over a second-layer C, which may not be the measured centre, were 2.01 eV too high (62%). Against 46 measured levels of main-group defects in bulk crystals, placed in the middle of such stacks' channels, HSE06 gave a value for 43, and was 0.13 eV off on average (7% of the gap). That missed our marks, but beat predicting no change between like cases. Against 24 measured levels of transition metals placed likewise, HSE06 was 0.18 eV off on average (13% of the gap). That passed our check. Against 9 measured levels in insulators, which are less surely assigned, HSE06 gave a value for 7, and was 0.54 eV off on average (8% of the insulator's calculated gap), mostly too low. That missed our marks, but beat predicting no change between like cases. Against 36 measured valence offsets at insulators, HSE06 was 0.73 eV off on average (36% of their size), mostly too low. That missed our marks, but beat predicting no change between like cases. HSE06's isotropic hyperfine couplings were a median of 22% from 9 measured ones. That missed our marks, but beat predicting no change between like cases."], "members": [{"member": "1.9 Å into the amorphous SiO₂ from interface 3, the second interface of SiO₂ with ZrO₂ (started beside O235)", "note": "In HSE06's charge −1 and −2 the added atom has displaced one of the stack's own, which leaves O145 as the interstitial. A cell of twice the area moves HSE06's energy of charge −1 by -0.16 eV, so the values aren't converged to better than that. In a cell of twice the area, charge −1 and −2 relaxed to other bonds, which is part of its change there.", "HSE06": 0.7, "HISS": 0.96, "r²SCAN": 0.08}, {"member": "1.9 Å into the amorphous SiO₂ from interface 3, the second interface of SiO₂ with ZrO₂ (started beside O145)", "note": "A cell of twice the area moves HSE06's energy of charge −1 by -0.17 eV, so the values aren't converged to better than that. In a cell of twice the area, charge −1 and −2 relaxed to other bonds, which is part of its change there.", "HSE06": 0.71, "HISS": 0.96, "r²SCAN": 0.08}, {"member": "2.3 Å into the amorphous SiO₂ from interface 3, the second interface of SiO₂ with ZrO₂ (started beside O223)", "note": "In HSE06's charge 0 and −1 the added atom has pushed one of the stack's own over 2 Å away. The place given is the added atom's, and the trap may lie several Å from it. A cell of twice the area moves HSE06's energy of charge −1 by -0.16 eV, so the values aren't converged to better than that. In a cell of twice the area, charge −1 and −2 relaxed to other bonds, which is part of its change there.", "HSE06": 0.7, "HISS": 0.95, "r²SCAN": 0.08}], "agreement": {"margin": 0.05, "all methods": {"on_each_member's_sign": {"agree": 3, "disagree": 0}, "on_each_pair's_order": {"agree": 0, "disagree": 0, "too_close_to_tell": 3}}, "HISS against HSE06": {"on_each_member's_sign": {"agree": 3, "disagree": 0}, "on_each_pair's_order": {"agree": 0, "disagree": 0, "too_close_to_tell": 3}, "mean_difference": 0.253, "mean_absolute_difference_as_percent_of_the_mean_size": 36.0, "mean_absolute_difference_in_changes_between_members_as_percent_of_their_mean_size": null}, "r²SCAN against HSE06": {"on_each_member's_sign": {"agree": 3, "disagree": 0}, "on_each_pair's_order": {"agree": 0, "disagree": 0, "too_close_to_tell": 3}, "mean_difference": -0.623, "mean_absolute_difference_as_percent_of_the_mean_size": 88.6, "mean_absolute_difference_in_changes_between_members_as_percent_of_their_mean_size": null}}}, {"quantity": "the level −1/−2, in eV over the valence edge of Si", "methods_and_checks": ["Plane-wave PAW DFT, with waves that fade out about a cutoff of 510 eV and end at 561, the one k-point (¼, ¼, ¼) and 0.01 eV of Gaussian smearing. The meta-GGA r²SCAN and the screened hybrid HSE06 each relaxed all the atoms, at a fixed lattice. Each cell is a periodic stack of 200 to 350 atoms or so, and a charge's images are corrected for in a model of layered dielectrics. Each charge has the lowest form that a search found near that site with the charge kept at the defect. Where a level lies outside the stack's gap, one of its charges is only metastable, and may lie several eV over a form that gives its carrier to the bands. A layer's band edges are calculated apart, in the same functional on a k-mesh, and lined up by the potential at its inner atoms. They are the bulk material's, and lack a thin layer's confinement, though a monolayer's are those of the lone sheet. A crystal's have r²SCAN's shift from spin–orbit coupling, which nothing else has, and a glass's lie in the tails of its bands. Against 10 measured levels of dangling bonds at Si and SiC under SiO₂, HSE06 was 0.58 eV off on average (28% of the gap). That failed our check, as it did no better between like cases than predicting no change. On Si its +1/0 levels were on average 0.31 eV too low (28%), and its 0/−1 levels 0.13 eV too high (12%). On SiC those of a C adatom over a second-layer C, which may not be the measured centre, were 2.01 eV too high (62%). Against 46 measured levels of main-group defects in bulk crystals, placed in the middle of such stacks' channels, HSE06 gave a value for 43, and was 0.13 eV off on average (7% of the gap). That missed our marks, but beat predicting no change between like cases. Against 24 measured levels of transition metals placed likewise, HSE06 was 0.18 eV off on average (13% of the gap). That passed our check. Against 9 measured levels in insulators, which are less surely assigned, HSE06 gave a value for 7, and was 0.54 eV off on average (8% of the insulator's calculated gap), mostly too low. That missed our marks, but beat predicting no change between like cases. Against 36 measured valence offsets at insulators, HSE06 was 0.73 eV off on average (36% of their size), mostly too low. That missed our marks, but beat predicting no change between like cases. HSE06's isotropic hyperfine couplings were a median of 22% from 9 measured ones. That missed our marks, but beat predicting no change between like cases."], "members": [{"member": "in charge −1, 1.9 Å into the amorphous SiO₂ from interface 3, the second interface of SiO₂ with ZrO₂; in charge −2, 2.5 Å into the amorphous SiO₂ from interface 3, the second interface of SiO₂ with ZrO₂ (started beside O235)", "note": "In HSE06 these two charges are never the lowest together. In HSE06's charge −1 and −2 the added atom has displaced one of the stack's own, which leaves O145 as the interstitial. A cell of twice the area moves HSE06's energy of charge −1 by -0.16 eV, so the values aren't converged to better than that. In a cell of twice the area, charge −1 and −2 relaxed to other bonds, which is part of its change there.", "HSE06": -1.35, "HISS": -1.33, "TASK": -1.4, "r²SCAN": -1.5}, {"member": "in charge −1, 1.9 Å into the amorphous SiO₂ from interface 3, the second interface of SiO₂ with ZrO₂; in charge −2, 2.5 Å into the amorphous SiO₂ from interface 3, the second interface of SiO₂ with ZrO₂ (started beside O145)", "note": "In HSE06 these two charges are never the lowest together. A cell of twice the area moves HSE06's energy of charge −1 by -0.17 eV, so the values aren't converged to better than that. In a cell of twice the area, charge −1 and −2 relaxed to other bonds, which is part of its change there.", "HSE06": -1.29, "HISS": -1.26, "TASK": -1.34, "r²SCAN": -1.44}, {"member": "in charge −1, 2.3 Å into the amorphous SiO₂ from interface 3, the second interface of SiO₂ with ZrO₂; in charge −2, 2.2 Å into the amorphous SiO₂ from interface 3, the second interface of SiO₂ with ZrO₂ (started beside O223)", "note": "In HSE06 these two charges are never the lowest together. In HSE06's charge 0 and −1 the added atom has pushed one of the stack's own over 2 Å away. The place given is the added atom's, and the trap may lie several Å from it. A cell of twice the area moves HSE06's energy of charge −1 by -0.16 eV, so the values aren't converged to better than that. In a cell of twice the area, charge −1 and −2 relaxed to other bonds, which is part of its change there.", "HSE06": -1.29, "HISS": -1.26, "TASK": -1.33, "r²SCAN": -1.44}], "agreement": {"margin": 0.05, "HISS against HSE06": {"on_each_member's_sign": {"agree": 3, "disagree": 0}, "on_each_pair's_order": {"agree": 2, "disagree": 0, "too_close_to_tell": 1}, "mean_difference": 0.0267, "mean_absolute_difference_as_percent_of_the_mean_size": 2.0, "mean_absolute_difference_in_changes_between_members_as_percent_of_their_mean_size": null}, "TASK against HSE06": {"on_each_member's_sign": {"agree": 3, "disagree": 0}, "on_each_pair's_order": {"agree": 2, "disagree": 0, "too_close_to_tell": 1}, "mean_difference": -0.0467, "mean_absolute_difference_as_percent_of_the_mean_size": 3.6, "mean_absolute_difference_in_changes_between_members_as_percent_of_their_mean_size": null}, "r²SCAN against HSE06": {"on_each_member's_sign": {"agree": 3, "disagree": 0}, "on_each_pair's_order": {"agree": 2, "disagree": 0, "too_close_to_tell": 1}, "mean_difference": -0.15, "mean_absolute_difference_as_percent_of_the_mean_size": 11.5, "mean_absolute_difference_in_changes_between_members_as_percent_of_their_mean_size": null}}}]}